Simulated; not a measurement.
{"formula": "Ba3InS4Cl", "space_group": "I4/mcm", "property": "an insulator's gap by self-consistent GW, with excitons in the screening", "method": {"name": "QSGW with the vertex, starting from the crystal as relaxed in r²SCAN+rVV10", "program": "VASP 6.6.1; our DFT code", "as_run": ["QSGW with the vertex, by VASP on top of our DFT code's G₀W₀, on the structure that r²SCAN+rVV10 relaxed in our DFT code, without spin–orbit coupling or phonons. Starting from HSE06, the levels and orbitals are iterated in both G and the screening, first plainly and then with the attraction between electrons and holes in the screening."], "by_quantity": ["band gap, least direct gap: QSGW with the vertex"], "in_general": "Quasiparticle self-consistent GW, with a vertex that adds the attraction between electrons and holes to its screening, and so removes most of plain QSGW's excess. A like method missed measured gaps by 0.3 eV on average over 101 crystals (Großmann and colleagues, 2025). Spin–orbit coupling and phonons, which both narrow gaps, are left out. Our DFT code calculates the first step and VASP the further cycles. Our own scripts extrapolate the first step in plane waves and k-points, add the cycles' change, corrected for their coarse mesh, and interpolate onto denser bands.", "caveats": ["The vertex's step is from 4 k-points, with 70 filled bands and 35 empty ones. The numerical error is about ±0.38 eV, its largest part from the vertex's bands and cycles."]}, "notes": ["QSGW with the vertex, by VASP on top of our DFT code's G₀W₀, on the structure that r²SCAN+rVV10 relaxed in our DFT code, without spin–orbit coupling or phonons. Starting from HSE06, the levels and orbitals are iterated in both G and the screening, first plainly and then with the attraction between electrons and holes in the screening.", "The attraction between electrons and holes makes the electrons screen more strongly, and that is what narrows the gap."], "values": {"band_gap_by_QSGW_with_the_vertex_in_eV": 4.91, "least_direct_gap_by_QSGW_with_the_vertex_in_eV": 5.03}, "structure": {"cell": {"a": 8.335, "c": 14.435}, "sites": [["Ba", "4a", 0, 0, 0.25], ["Ba", "8h", 0.1533, 0.6533, 0], ["In", "4b", 0, 0.5, 0.25], ["S", "16l", 0.1597, 0.6597, 0.3574], ["Cl", "4c", 0, 0, 0]], "relaxed_in": "r²SCAN+rVV10", "starting_structure": "a measured one from the Crystallography Open Database"}, "notes_on_the_results": {"notes": ["Band gap by QSGW with the vertex: 4.91 eV, indirect, from Γ to the zone-boundary point k = (0, 0, 1). The least direct gap is 5.03 eV, at the zone-boundary point k = (0, 0, 1). Here k is in the reciprocal axes of the conventional cell.", "Between the two edge states HSE06 gives a gap of 3.86 eV, one step of GW from it gives 4.75, QSGW gives 5.14 and QSGW with the vertex gives 4.91.", "Spin–orbit coupling changes r²SCAN's gap by under 0.02 eV, which isn't included."], "on_the_method": {"uncertainty_of_the_calculation": {"band gap": "0.38 eV"}}}, "run_times": {"this_calculation": ["Our DFT code, G₀W₀@HSE06 quasiparticle energies with their ground state (18 atoms, 4 k-points, 1,213 bands, 100 eV screening cutoff): 1.8 min on 4 vCPUs (AMD EPYC).", "Our DFT code, G₀W₀@HSE06 quasiparticle energies with their ground state (18 atoms, 16 k-points, 1,213 bands, 100 eV screening cutoff): 1.8 min on 16 vCPUs (Intel Xeon).", "Our DFT code, G₀W₀@r²SCAN quasiparticle energies with their ground state, 2 runs (18 atoms, 1 k-point): 21 s (1,213 bands, 100 eV screening cutoff) and 37 s (1,307 bands, 105 eV screening cutoff) on 4 vCPUs (AMD EPYC).", "Our DFT code, G₀W₀@r²SCAN quasiparticle energies with their ground state (18 atoms, 1 k-point, 2,495 bands, 165 eV screening cutoff): 40 s on 16 vCPUs (Intel Xeon).", "Our DFT code, G₀W₀@r²SCAN quasiparticle energies with their ground state (18 atoms, 1 k-point, 4,856 bands, 260 eV screening cutoff): 59 s on 60 vCPUs (AMD EPYC).", "Our DFT code, r²SCAN+rVV10 single point with band energies (18 atoms, 16 k-points, bands at 2 k-points): 9 s on 4 vCPUs (AMD EPYC).", "Our DFT code, r²SCAN single point, 2 runs (18 atoms): 8 s (16 k-points) and 17 s (75 k-points) on 4 vCPUs (AMD EPYC).", "Our DFT code, r²SCAN single point with band energies (18 atoms, 16 k-points, bands at 38 k-points): 10 s on 16 vCPUs (AMD EPYC).", "Our DFT code, r²SCAN single point with band energies, 2 runs (18 atoms, 16 k-points): 15 s (bands at 13 k-points) and 15 s (bands at 6 k-points) on 4 vCPUs (AMD EPYC).", "Our DFT code, r²SCAN+SOC single point with band energies (18 atoms, 16 k-points, with a search for the band edges over many further k-points): 45 s on 16 vCPUs (AMD EPYC)."]}}